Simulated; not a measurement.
{"formula": "CsTlRuBr6", "space_group": "P312", "property": "spin–orbit splittings at the band edges", "method": {"name": "r²SCAN with spin–orbit coupling", "program": "dft", "known_error": "In our tests on 11 semiconductors with no atom heavier than tellurium, r²SCAN's split-off energies were typically 5% under the measured ones (in Carrier and Wei, arXiv:cond-mat/0403409), while its gaps are usually too narrow, and its spin splittings have had only one test against measurement (Sakano et al., arXiv:1205.3005)."}, "notes": ["The bands, and so the gap, were made self-consistent with spin–orbit coupling, with no atom moved.", "Coordinates of k are in the reciprocal axes of the conventional cell."], "caution": "Some of these results are doubtful; see the notes after them.", "values": {"r²SCAN_gap_without_the_coupling_eV": 0.77, "r²SCAN_gap_with_the_coupling_eV": 0.72, "valence_top_at": "near k = (0.58, −0.17, 0.33)", "conduction_bottom_at": "near k = (0.08, 0, 0)", "valence_spin_splitting_meV": 90, "valence_spin_splitting_coefficient_α_eV_Å": 0.33, "conduction_spin_splitting_meV": 31, "conduction_spin_splitting_coefficient_α_eV_Å": 0.19}, "structure": {"cell": {"a": 6.994, "c": 7.916}, "sites": [["Cs", "1a", 0, 0, 0], ["Tl", "1d", "1/3", "2/3", 0.5], ["Ru", "1f", "2/3", "1/3", 0.5], ["Br", "6l", 0.3776, 0.0392, 0.6829]], "relaxed_in": "r²SCAN+rVV10", "starting_structure": "a calculated one from the Alexandria database"}, "ground_state": {"method": "r²SCAN+rVV10", "program": "dft", "energy_above_hull_meV_per_atom": 103, "magnetic_order": "none"}, "notes_on_the_results": {"notes": ["r²SCAN's gap with the coupling, 0.72 eV, is well under HSE06's with spin–orbit coupling, 1.21, which can make the spin splittings many times too large.", "Without the coupling, neither edge is a threefold level that lies clear of the other bands, so no split-off energy is given.", "Spins at the valence edge: the band's two branches lie 90 meV apart. The edge lies 0.200 Å⁻¹ from L, where time reversal makes them meet, and 26 meV higher than the band there. Near L they part by 2αk, with a linear coefficient α of 0.33 eV Å across [0 0 1] and next to nothing along it. The edge's offset is partly in a direction with less splitting, and parts the levels only as 0.146 Å⁻¹ would at the largest α. The spins point towards the point or away from it, in a radial pattern, one way where k lies roughly along [0 0 1] and the other way where it lies across that. Their component along any one axis makes up at most 60% of their squared length, with each direction of k weighted by its splitting squared. The points that are equivalent to it, or nearly, have other axes, and over them all the share is 49%. Rashba's pattern makes up 0% of the spins' squared length, with the same weights.", "Spins at the conduction edge: the band's two branches lie 31 meV apart. The edge lies 0.086 Å⁻¹ from Γ, where time reversal makes them meet, and 6.8 meV lower than the band there. Near Γ they part by 2αk, with a linear coefficient α of 0.19 eV Å across [0 0 1] and next to nothing along it. The spins point towards the point or away from it, in a radial pattern. Their component along any one axis makes up at most 50% of their squared length, with each direction of k weighted by its splitting squared. Rashba's pattern makes up 0% of the spins' squared length, with the same weights.", "The remaining notes are on the crystal's structure and ground state.", "At its size, the gap in r²SCAN+rVV10 is typically 20 to 40% too narrow, by our tests, and can be under half the real one."]}, "run_times": {"this_property": ["r²SCAN single point, 2 runs (9 atoms): 12 s (150 k-points) and 15 s (48 k-points) on 4 vCPUs.", "r²SCAN single point with band energies (9 atoms, 81 k-points, bands at 67 k-points): 12 s on 16 vCPUs (Intel Xeon).", "r²SCAN single point with band energies (9 atoms, 81 k-points, bands at 30 k-points): 33 s on 4 vCPUs (Intel Xeon).", "r²SCAN+SOC single point with band energies (9 atoms, 4×4×4 k-mesh, with a search for the band edges over many further k-points): 54 s on 16 vCPUs (Intel Xeon).", "Together these used 22 vCPU-minutes."]}}